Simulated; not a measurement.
{"formula": "Fe5GaGe2", "space_group": "I4/mmm", "property": "relaxed structure and formation energy", "method": {"name": "r²SCAN", "program": "dft", "known_error": "On magnetic metals in our tests, it missed measured formation enthalpies by 0.08 eV per atom and volumes by 2% on average. Its competing phases and elements may have used any of our builds. Put on one zero, their energies agreed within 0.13 meV per atom in nine of ten, but about one magnetic run in fifty ended in another state."}, "notes": ["A learned potential took the relaxation's first steps, and DFT finished it. No distortion of lower symmetry was looked for, except any that an order of spins or orbitals brings, so the crystal may be unstable against one.", "The hull is built from a list of measured and predicted phases of these elements, in the same method. Most of those were relaxed by a learned potential and then loosely by DFT, which in a few left the potential's cell as it was.", "In our tests the cohesive energies of 22 transition metals missed by 0.4 eV per atom on average, and a compound carries its elements' errors in proportion.", "The states at the Fermi level are averaged over about 0.1 eV.", "A label such as Fe1 counts that element's sites, in the structure's order.", "The formation energy is relative to ferromagnetic bcc Fe, α-Ga and diamond Ge.", "Our list of phases has no other structure of this formula, so none was compared.", "r²SCAN puts the magnetic metals Cr, Fe and Co too low in energy beside many of their compounds, so one that has been made can seem unstable, most of all where that element is among its competing phases. In our tests, the formation energies of CoSb, Co₂P, Zr₂Co, HfCo₂, FeGe, FeSi and Cr₃Si lay about 0.1 to 0.2 eV per atom above measured ones, but those of Pt's alloys with Cr or Fe (CrPt₃, FePt, FePt₃ and Fe₃Pt) lay about as far below.", "r²SCAN can give a metal moments that are too large, or that the real one lacks, and can choose the wrong order."], "caution": "Some of these results are doubtful; see the notes after them.", "values": {"formation_energy_eV_per_atom": 0.015, "energy_above_hull_meV_per_atom": 104, "cohesive_energy_eV_per_atom": 4.23, "band_gap_eV": 0.0, "states_at_fermi_level_per_eV_per_atom": 0.54, "unenhanced_sommerfeld_coefficient_mJ_per_K2_per_mol_of_atoms": 1.27, "density_g_per_cm3": 7.98, "volume_Å3_per_atom": 12.86, "magnetic_order": "ferromagnetic", "kind_of_order_is_decided_in_this_method": true, "net_moment_μB_per_formula_unit": 13.45, "dimensions_of_bonding": 3, "is_polar": false, "nearest_neighbours_Å": {"Fe–Fe": 2.62, "Fe–Ge": 2.62, "Ga–Ge": 2.62}, "neighbours": {"Fe1": "4 Ge at 2.62 Å and 8 Fe at 2.63 Å [cuboctahedron]", "Fe2": "6 Fe (4 at 2.62 and 2 at 2.63 Å), 2 Ga at 2.63 Å and 4 Ge at 2.63 Å [cuboctahedron]", "Ga": "4 Ge at 2.62 Å and 8 Fe at 2.63 Å [cuboctahedron]", "Ge": "10 Fe (2 at 2.62 and 8 at 2.63 Å) and 2 Ga at 2.62 Å [cuboctahedron]"}, "shortest_distances_of_other_pairs_Å": {"Ge–Ge": 3.71}, "lowest_mixture_of_other_formulas": [{"formula": "Fe6GaGe", "space_group": "P4/mmm", "share_of_atoms": 0.667, "formation_energy_eV_per_atom": -0.102, "structure_is_by_analogy": true}, {"formula": "Fe3Ga", "space_group": "Pm-3m", "share_of_atoms": 0.167, "formation_energy_eV_per_atom": -0.126, "structure_is_from": "the Materials Project"}, {"formula": "Ge", "share_of_atoms": 0.167}], "energy_above_that_mixture_meV_per_atom": 104}, "structure": {"cell": {"a": 5.24, "c": 7.494}, "sites": [["Fe", "2a", 0, 0, 0], ["Fe", "8f", 0.25, 0.25, 0.25], ["Ga", "2b", 0, 0, 0.5], ["Ge", "4c", 0, 0.5, 0]], "relaxed_in": "r²SCAN", "before_relaxation": {"source": "a calculated one from the Alexandria database", "space_group": "I4/mmm", "cell": {"a": 5.707, "c": 5.725}, "sites": [["Fe", "2a", 0, 0, 0], ["Fe", "8f", 0.25, 0.25, 0.25], ["Ga", "2b", 0, 0, 0.5], ["Ge", "4c", 0, 0.5, 0]]}}, "notes_on_the_results": {"notes": ["The crystal's relaxation moved far from the starting structure."]}, "run_times": {"relaxation_and_ground_state": ["The learned potential PET-OMat, first guess at the structure, which DFT may not use (8 atoms): 9 s on 4 vCPUs (AMD EPYC).", "r²SCAN single point, 24 runs: from 6 s (8 atoms, 7×7×7 k-mesh, spin-polarised, light settings) to 79 s (8 atoms, 900 k-points, spin-polarised) on 4 vCPUs, summing to 9.4 min.", "r²SCAN relaxation, 6 runs (spin-polarised): from 23 s (8 atoms, 7×7×7 k-mesh, 4 steps) to 91 s (16 atoms, 245 k-points, 7 steps) on 4 vCPUs, summing to 4.4 min.", "r²SCAN relaxation (8 atoms, 10×10×10 k-mesh, spin-polarised, 4 steps): 17 s on 16 vCPUs (Intel Xeon).", "r²SCAN single point with band energies (8 atoms, 10×10×10 k-mesh, bands at 200 k-points, spin-polarised): 12 s on 16 vCPUs (AMD EPYC).", "Together these used 63 vCPU-minutes."]}}